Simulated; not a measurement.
{"formula": "ZnCr2GeO6", "space_group": "R3", "property": "refractive index and optical absorption", "method": {"name": "r²SCAN+U by independent particles, moved to HSE06's gap, without excitons, local fields, phonons or spin–orbit coupling", "program": "dft", "known_error": "We have no test on magnets, and in our tests on 54 other crystals with direct gaps over 1.2 eV, it missed the refractive index measured below the gap by 3% on average."}, "notes": ["In a magnet one shift for all transitions is crude, and those within an ion's own shell, which colour many such crystals, are missing.", "The onsets share the error of HSE06's gap. In our tests on 44 magnetic insulators of 3d metals, HSE06 missed the measured gap, mostly an edge of absorption, by 0.7 eV on average, and was usually too wide.", "Coordinates of k are in the reciprocal axes of the conventional cell.", "The remaining notes are on the crystal's structure and ground state.", "In our tests on oxides, the gap in r²SCAN with a U missed measured ones by 0.5 eV on average, and was about as often too wide as too narrow.", "r²SCAN+U can choose the wrong magnetic order, or give one to a crystal that really has none."], "structure": {"cell": {"a": 5.007, "c": 13.548}, "sites": [["Zn", "3a", 0, 0, 0], ["Cr", "3a", 0, 0, 0.2141], ["Cr", "3a", 0, 0, 0.7197], ["Ge", "3a", 0, 0, 0.519], ["O", "9b", 0.0085, 0.3534, 0.791], ["O", "9b", 0.0512, 0.6827, 0.2836]], "relaxed_in": "r²SCAN+U (U = 1 eV on Cr)", "starting_structure": "a calculated one from the Alexandria database"}, "values": {"refractive_index_at_long_wavelengths": 2.08, "electronic_permittivity": 4.33, "refractive_index_at_589_nm": 2.13, "birefringence_at_long_wavelengths": 0.007, "birefringence_at_589_nm": 0.004, "abbe_number": 32, "onset_of_direct_absorption_at_1_per_μm_eV": 4.41, "onset_above_band_gap_eV": 0.11, "onset_of_direct_absorption_at_10_per_μm_eV": 4.65, "direct_absorption_at_589_nm_per_μm": 0, "efficiency_of_an_ideal_solar_cell_0.5_μm_thick_by_direct_absorption_percent": 0.0}, "ground_state": {"method": "r²SCAN+U", "program": "dft", "energy_above_hull_meV_per_atom": 66, "magnetic_order": "ferromagnetic"}, "notes_on_the_results": {"notes": ["Every transition is moved up by 1.49 eV, which makes the least direct gap 4.31 eV, as in HSE06. That is also its band gap.", "The transition across r²SCAN+U's least direct gap, at the zone-boundary point k = (0, 0.5, 1), is weak: its Kane energy 2|p|²/m is 0.02 eV, as a mean over polarisations (0.03 across c and 0.00 along c). The first transition at that point whose mean Kane energy is 1 eV or more lies 2.83 eV higher.", "Up to 11 eV, the mean ε₂, smoothed by 0.1 eV, has peaks of 2.1 at 5.6 eV and 6.1 at 7.7 eV."]}, "run_times": {"this_property": ["HSE06 single point with band energies (10 atoms, 4×4×4 k-mesh, bands at 2 k-points, spin-polarised): 25 s on 16 vCPUs (Intel Xeon).", "r²SCAN+U single point with independent-particle optics, 2 runs (10 atoms, 8×8×8 k-mesh, spin-polarised): 34 s (1 k-point for the optics, 25 empty bands) and 3.6 min (35 empty bands, k·p interpolation between the k-points) on 16 vCPUs (AMD EPYC).", "Together these used 74 vCPU-minutes."]}}